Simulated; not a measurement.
{"formula": "Cs3As5O9", "space_group": "P31m", "property": "surface energy and band edges", "of": {"face": "(1 0 -1 0)", "termination": "half a plane of CsAsO, with O at 1.37 Å beneath it as cut"}, "method": {"name": "r²SCAN on a slab", "program": "dft"}, "notes": ["The cut leaves half of one plane on each side, and a face that ends in a whole plane can have very different values.", "The cut breaks 7.7 Cs–O (3.12 to 3.39 Å), 1.9 As–O (1.86 Å) and 1.9 Cs–As (3.94 Å) bonds per nm², for the two new faces together.", "The slab is bare and stoichiometric. A learned potential (PET-OMat) chose its cut and starting positions, from which r²SCAN relaxed it.", "The remaining notes are on the crystal's structure and ground state.", "The gap in r²SCAN is typically 20 to 30% too narrow, by our tests."], "caution": "Some of these results are doubtful; see the notes after them.", "structure": {"cell": {"a": 8.586, "c": 6.039}, "sites": [["Cs", "3c", 0.3703, 0, 0], ["As", "2b", "1/3", "2/3", 0.473], ["As", "3c", 0.7385, 0, 0.5046], ["O", "3c", 0.6822, 0, 0.2386], ["O", "6d", 0.1839, 0.7123, 0.629]], "relaxed_in": "r²SCAN", "starting_structure": "a measured one from the Crystallography Open Database", "slab": {"atoms": 68, "thickness_A": 14.9, "surface_cell": {"a": 10.5, "b": 10.5, "gamma": 70.2}}}, "values": {"surface_energy_J_per_m2": null, "ionisation_energy_eV": null, "electron_affinity_eV": null}, "ground_state": {"method": "r²SCAN", "program": "dft", "energy_above_hull_meV_per_atom": 0, "magnetic_order": "none"}, "notes_on_the_results": {"notes": ["Those differ slightly, which adds to the error of any difference between the runs, and can by itself fail a check.", "More than 3.5 Å below the face, neighbouring atoms move 1.1 Å against each other as the slab relaxes, so it may no longer be a piece of this crystal. So its figures are unreliable, and none is given as a value."], "on_the_method": {"known_error": "None applies, since it gives no value."}}, "run_times": {"this_property": ["The learned potential PET-OMat, first guess at the structure, which DFT may not use (17 atoms): 13 s on 4 vCPUs (AMD EPYC).", "The learned potential PET-OMat, screening and relaxations of candidate slabs, 5 runs (at most 128 atoms): from 2.2 min (1 face) to 12 min (13 faces) on 16 vCPUs, summing to 31 min.", "r²SCAN single point, 15 runs: from 15 s (34 atoms, 24 k-points) to 11 min (170 atoms, 20 k-points, cell with vacuum) on 16 vCPUs (AMD EPYC), summing to 40 min.", "r²SCAN single point, 6 runs: from 20 s (17 atoms, 36 k-points) to 39 s (34 atoms, 16 k-points) on 4 vCPUs (AMD EPYC), summing to 2.8 min.", "r²SCAN relaxation in a fixed cell, 3 runs (cell with vacuum): from 71 s (51 atoms, 6 k-points, 9 steps) to 84 s (85 atoms, 6 k-points, 9 steps) on 16 vCPUs (AMD EPYC), summing to 3.9 min.", "r²SCAN single point (102 atoms, 6 k-points, cell with vacuum): 6.6 min on 16 vCPUs (AMD EPYC).", "r²SCAN single point (102 atoms, 28 k-points, cell with vacuum): 13 min on 32 vCPUs (AMD EPYC).", "r²SCAN single point with band energies (85 atoms, 8 k-points, bands at 14 k-points, cell with vacuum): 2.2 min on 16 vCPUs (AMD EPYC).", "r²SCAN single point with band energies, 2 runs (17 atoms, bands at 1 k-point): 10 s (12 k-points) and 11 s (24 k-points) on 4 vCPUs (AMD EPYC).", "HSE06 single point with band energies (17 atoms, 12 k-points, bands at 1 k-point): 13 s on 16 vCPUs (AMD EPYC).", "HSE06 single point (51 atoms, 2 k-points, cell with vacuum): 45 s on 16 vCPUs (AMD EPYC).", "Together these used 30 vCPU-hours.", "These runs were for 6 cuts of its faces together."]}}